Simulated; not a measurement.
{"title": "P in place of Si, by its depth in Si(001)-2×1, strained by −1.5% in its plane", "sort": "surface segregation", "process": "epitaxy on Si from the vapour, or its doping, pretreatment or contamination", "equation": "P (deep) + Si (shallow) → P (shallow) + Si (deep)", "surface": "Si(001)-2×1, strained by −1.5% in its plane: rows of dimers, eight to a cell. It is clean.", "series": [{"series": "surface segregation, as the strain changes (dopant: P; crystal: Si; face: (001)-2×1; cover: none)", "what_changes": "the strain", "here": "strained by −1.5% in its plane"}, {"series": "surface segregation, as the dopant changes (crystal: Si; face: (001)-2×1; cover: none; strain: strained by −1.5% in its plane)", "what_changes": "the dopant", "here": "P"}, {"series": "surface segregation, as the cover changes (dopant: P; crystal: Si; face: (001)-2×1; strain: strained by −1.5% in its plane)", "what_changes": "the cover", "here": "none"}], "method": {"slab": "The slab has 14 atomic layers, and was built, before its strain, at the bulk's r²SCAN+rVV10 lattice constants. Its lowest two layers are held, as is the underside's ending of H. The top's reconstruction and cover were chosen, and weren't tested against others. The dopant was relaxed from the lattice's sites. No other form, such as an interstitial, was searched for. For this record DFT relaxed all but the 64 held atoms of the slab's 256 (Si₂₂₃PH₃₂), in a periodic cell of 15.14 by 15.14 Å at 90° (2.29 nm²) that is 32.5 Å high. Any DFT that went into making the slab beforehand, as for its lattice constants, was done in our DFT code, another plane-wave PAW code.", "dft": "Plane-wave PAW DFT in VASP 6.6.1, with a cutoff of 500 eV, the single k-point (0.25, 0.25), Gaussian smearing of 0.02 eV and a dipole correction. The PAW datasets are VASP's H_GW, P_h and Si, whose projectors are applied in real space on slabs. Structures were converged on r²SCAN+rVV10's own forces, to 0.03 eV/Å unless a doubt says otherwise, by our optimiser, in which a learned potential only chooses the next point. Each energy is then a single point from a fresh start, with its total moment held at a whole number. Where a closed shell on a slab had orbitals that polarise easily, or a narrow gap, a start with opposed moments was tried too, and a triplet if that won, if the gap was narrow or, in r²SCAN+rVV10, if one atom had filled and empty levels close together. A molecule with a small gap was tried at other total moments. Other methods began from r²SCAN+rVV10's moments, and on a slab kept an open shell's total. The lowest state is given, and that search can miss a lower one. The values in HSE06-D3(BJ), rev-vdW-DF2 and RPBE are such single points on r²SCAN+rVV10's structures, and not those methods' own minima or saddles. RPBE has no dispersion term, so can put a state that dispersion binds, as it does a large adsorbed molecule, far too high. Short launches in RPBE start each run, seed its spins, and print the charges of r²SCAN+rVV10's orbitals, which they then hold still. Their energies and forces, of which VASP can warn, aren't used.", "search": "Each slab was relaxed by DFT from the built lattice, with no search for rebuilt forms, so a lower form may exist."}, "known_errors": ["This sort of step missed our check against measurements. Against 6 measured segregation enthalpies on Si(001) and Ge(001), r²SCAN+rVV10 was off by 0.29 eV on average (53% of their mean size), and too low in 4. On the same structures the error was 0.30 eV (53%) in HSE06-D3(BJ), 0.26 eV (47%) in rev-vdW-DF2, 0.28 eV (51%) in RPBE. Of 9 differences over 0.3 eV between those cases, r²SCAN+rVV10 had the right sign in 8, and was off by 0.39 eV (72%) on average. The references are all one laboratory's, from growth that may not have reached equilibrium, and no compound was checked. These checks, and any counts of repeated searches, are from calculations in our DFT code, another code. On our DFT code's structures for 81 cases, VASP's barriers and energies differed from that code's by a mean 0.016 eV in r²SCAN+rVV10 (1.4% of their mean size), by 0.009 eV or less in HSE06-D3(BJ) and RPBE (under 1%), and by 0.031 eV in rev-vdW-DF2 (3%). In the 38 quickest of 64 cases that were repeated whole, r²SCAN+rVV10's values differed by a median 0.013 eV (1%). But three of those searches ended with another path or site, and had values up to fourfold, or 1.5 eV, apart.", "In our DFT code, a finer k-mesh moved barriers and reaction energies by under 0.01 eV on average (under 1%), and by 0.17 eV at most.", "Segregation energies can depend more on the k-mesh than that average, where the dopant gives a carrier. A dopant can also give its carrier to the surface's own states, and its energy then needn't have levelled off by the deep reference's layer. Those tests were in our DFT code.", "Energies are electronic ones, extrapolated to no smearing, with no zero-point, thermal or entropy terms and no spin–orbit coupling. They hold for this slab and coverage, and the slab's size wasn't varied for this case."], "doubts": ["Some of these results are doubtful; see the notes after them."], "values": [{"quantity": "segregation energy to the top atomic layer", "definition": "The neutral slab's energy with the P atom there, less that with it in the ninth atomic layer, so it's negative where the shallower site is favoured. There is one P atom to 229 Å² of the face, so neither state is the dilute bulk's. A state whose carrier was spread out was also relaxed from the structure and moments of one in which it's trapped.", "eV": {"r²SCAN+rVV10": -1.15, "HSE06-D3(BJ)": -1.17, "rev-vdW-DF2": -0.92, "RPBE": -0.98}, "agreement": "The slab's 3 methods with dispersion agree on the sign, and span 0.25 eV, or 22% of r²SCAN+rVV10's value. RPBE, without dispersion, has the same sign as r²SCAN+rVV10."}, {"quantity": "segregation energy to the second atomic layer", "definition": "As for the value before, at this site.", "eV": {"r²SCAN+rVV10": -0.38, "HSE06-D3(BJ)": -0.46, "rev-vdW-DF2": -0.29, "RPBE": -0.32}, "agreement": "The slab's 3 methods with dispersion agree on the sign, and span 0.17 eV, or 45% of r²SCAN+rVV10's value. RPBE, without dispersion, has the same sign as r²SCAN+rVV10."}, {"quantity": "segregation energy to the third atomic layer (between the dimer rows)", "definition": "As for the value before, at this site.", "eV": {"r²SCAN+rVV10": -0.01, "HSE06-D3(BJ)": -0.02, "rev-vdW-DF2": -0.01, "RPBE": -0.01}, "agreement": "The slab's 3 methods with dispersion agree on the sign, and span 0.01 eV."}, {"quantity": "segregation energy to the third atomic layer (under a dimer row)", "definition": "As for the value before, at this site.", "eV": {"r²SCAN+rVV10": -0.49, "HSE06-D3(BJ)": -0.52, "rev-vdW-DF2": -0.42, "RPBE": -0.4}, "agreement": "The slab's 3 methods with dispersion agree on the sign, and span 0.10 eV, or 20% of r²SCAN+rVV10's value. RPBE, without dispersion, has the same sign as r²SCAN+rVV10."}, {"quantity": "segregation energy to the fourth atomic layer (between the dimer rows)", "definition": "As for the value before, at this site.", "eV": {"r²SCAN+rVV10": -0.05, "HSE06-D3(BJ)": -0.06, "rev-vdW-DF2": -0.05, "RPBE": -0.04}, "agreement": "The slab's 3 methods with dispersion agree on the sign, and span 0.01 eV. RPBE, without dispersion, has the same sign as r²SCAN+rVV10."}, {"quantity": "segregation energy to the fourth atomic layer (under a dimer row)", "definition": "As for the value before, at this site.", "eV": {"r²SCAN+rVV10": -0.5, "HSE06-D3(BJ)": -0.53, "rev-vdW-DF2": -0.43, "RPBE": -0.42}, "agreement": "The slab's 3 methods with dispersion agree on the sign, and span 0.10 eV, or 20% of r²SCAN+rVV10's value. RPBE, without dispersion, has the same sign as r²SCAN+rVV10."}, {"quantity": "segregation energy to the sixth atomic layer", "definition": "As for the value before, at this site.", "eV": {"r²SCAN+rVV10": -0.13, "HSE06-D3(BJ)": null, "rev-vdW-DF2": -0.11, "RPBE": -0.1}, "agreement": "The slab's 2 methods with dispersion agree on the sign, and span 0.02 eV, or 15% of r²SCAN+rVV10's value. RPBE, without dispersion, has the same sign as r²SCAN+rVV10."}], "notes": ["HSE06-D3(BJ) gave no energy for the state “P in the sixth atomic layer”. Its calculation crashed, or ran out of time or memory.", "HSE06-D3(BJ)'s values, and any that build on them, are less sure for the state “P in the third atomic layer (between the dimer rows)”, the state “P in the third atomic layer (under a dimer row)”, the state “P in the fourth atomic layer (between the dimer rows)”, the state “P in the fourth atomic layer (under a dimer row)” and the state “P in the ninth atomic layer”, where r²SCAN+rVV10's gap is under 0.3 eV, since exact exchange on so few k-points can open a false gap.", "HSE06-D3(BJ)'s exact exchange is on VASP's coarser grid (PRECFOCK = Fast). "], "states": {"about": "All of these are r²SCAN+rVV10's, unless a key names another method. An atom's number is its place in the cell, and a bonded neighbour is any atom within about 1.3 times the sum of the covalent radii, which at a saddle can be a mere contact. An atom's moment is that within its Voronoi cell. A slab's gap and edges are those of the whole thin slab at its k-points, surface states and underside included, so they aren't the material's own. Those points omit Γ, so they can overstate even the slab's gap, and serve only to compare states. The dipole is the whole cell's, and is positive where its positive end is on top. Bader's charges are left out where their basins were doubtful, and on a slab with covalent bonds between like atoms, where their signs can mislead. Hirshfeld's are on another scale, and are usually several times smaller. ", "each": [{"state": "P in the top atomic layer", "formula": "Si₂₂₃PH₃₂", "forms_relaxed_by_dft": 2, "bonded_neighbours_Å": {"P11": "Si12 2.29, Si27 2.30, Si23 2.30"}, "hirshfeld_charges_e": {"P11": -0.1}, "moments_muB": {"cell": 1.0, "Si12": 0.61}, "gap_eV": {"r²SCAN+rVV10": 0.66, "HSE06-D3(BJ)": 1.03}, "band_edges_from_the_vacuum_eV": {"r²SCAN+rVV10": {"highest_filled": -5.33, "lowest_empty": -4.66}, "HSE06-D3(BJ)": {"highest_filled": -5.49, "lowest_empty": -4.46}}, "dipole_e_Å": -0.32, "positions_Å": "P11 8.13 7.57 24.73; Si12 10.42 7.57 24.58; Si23 7.72 5.70 23.46; Si27 7.72 9.45 23.46"}, {"state": "P in the second atomic layer", "formula": "Si₂₂₃PH₃₂", "forms_relaxed_by_dft": 5, "bonded_neighbours_Å": {"P23": "Si39 2.28, Si11 2.30, Si38 2.33, Si7 2.36"}, "hirshfeld_charges_e": {"P23": -0.02}, "moments_muB": {"cell": 1.0, "Si11": 0.63}, "gap_eV": {"r²SCAN+rVV10": 0.49, "HSE06-D3(BJ)": 0.81}, "band_edges_from_the_vacuum_eV": {"r²SCAN+rVV10": {"highest_filled": -5.2, "lowest_empty": -4.71}, "HSE06-D3(BJ)": {"highest_filled": -5.32, "lowest_empty": -4.51}}, "dipole_e_Å": -0.38, "positions_Å": "Si7 8.11 3.90 24.88; Si11 8.35 7.54 24.54; P23 7.72 5.67 23.36; Si38 5.70 5.69 22.20; Si39 9.47 5.67 21.90"}, {"state": "P in the third atomic layer (between the dimer rows)", "formula": "Si₂₂₃PH₃₂", "forms_relaxed_by_dft": 3, "bonded_neighbours_Å": {"P38": "Si54 2.34, Si58 2.34, Si22 2.35, Si23 2.35"}, "hirshfeld_charges_e": {"P38": 0.01}, "moments_muB": {"cell": 1.0, "Si6": 0.11, "Si11": 0.11}, "gap_eV": {"r²SCAN+rVV10": 0.17, "HSE06-D3(BJ)": 0.19}, "band_edges_from_the_vacuum_eV": {"r²SCAN+rVV10": {"highest_filled": -4.84, "lowest_empty": -4.66}, "HSE06-D3(BJ)": {"highest_filled": -4.69, "lowest_empty": -4.5}}, "dipole_e_Å": -0.4, "positions_Å": "Si22 3.69 5.79 23.41; Si23 7.67 5.56 23.41; P38 5.68 5.68 22.17; Si54 5.66 3.78 20.80; Si58 5.70 7.57 20.80"}, {"state": "P in the third atomic layer (under a dimer row)", "formula": "Si₂₂₃PH₃₂", "forms_relaxed_by_dft": 2, "bonded_neighbours_Å": {"P39": "Si55 2.27, Si59 2.27, Si24 2.32, Si23 2.32"}, "hirshfeld_charges_e": {"P39": -0.01}, "moments_muB": {"cell": 1.0, "Si8": 0.19, "Si11": 0.19, "Si16": 0.14, "Si3": 0.14}, "gap_eV": {"r²SCAN+rVV10": 0.21, "HSE06-D3(BJ)": 0.3}, "band_edges_from_the_vacuum_eV": {"r²SCAN+rVV10": {"highest_filled": -4.88, "lowest_empty": -4.67}, "HSE06-D3(BJ)": {"highest_filled": -4.77, "lowest_empty": -4.47}}, "dipole_e_Å": -0.39, "positions_Å": "Si23 7.74 5.60 23.38; Si24 11.19 5.76 23.38; P39 9.47 5.68 21.83; Si55 9.46 3.78 20.58; Si59 9.47 7.57 20.58"}, {"state": "P in the fourth atomic layer (between the dimer rows)", "formula": "Si₂₂₃PH₃₂", "forms_relaxed_by_dft": 3, "bonded_neighbours_Å": {"P58": "Si75 2.34, Si74 2.35, Si38 2.35, Si42 2.35"}, "hirshfeld_charges_e": {"P58": 0.01}, "moments_muB": {"cell": 1.0, "Si11": 0.11}, "gap_eV": {"r²SCAN+rVV10": 0.16, "HSE06-D3(BJ)": 0.18}, "band_edges_from_the_vacuum_eV": {"r²SCAN+rVV10": {"highest_filled": -4.84, "lowest_empty": -4.67}, "HSE06-D3(BJ)": {"highest_filled": -4.7, "lowest_empty": -4.52}}, "dipole_e_Å": -0.49, "positions_Å": "Si38 5.67 5.69 22.19; Si42 5.67 9.45 22.19; P58 5.70 7.57 20.78; Si74 3.86 7.57 19.32; Si75 7.53 7.57 19.33"}, {"state": "P in the fourth atomic layer (under a dimer row)", "formula": "Si₂₂₃PH₃₂", "forms_relaxed_by_dft": 2, "bonded_neighbours_Å": {"P59": "Si75 2.30, Si76 2.30, Si43 2.31, Si39 2.31"}, "hirshfeld_charges_e": {"P59": -0.01}, "moments_muB": {"cell": 1.0, "Si8": 0.16, "Si16": 0.16, "Si11": 0.15, "Si3": 0.15}, "gap_eV": {"r²SCAN+rVV10": 0.2, "HSE06-D3(BJ)": 0.27}, "band_edges_from_the_vacuum_eV": {"r²SCAN+rVV10": {"highest_filled": -4.86, "lowest_empty": -4.67}, "HSE06-D3(BJ)": {"highest_filled": -4.76, "lowest_empty": -4.49}}, "dipole_e_Å": -0.46, "positions_Å": "Si39 9.47 5.69 21.94; Si43 9.47 9.45 21.93; P59 9.47 7.57 20.59; Si75 7.55 7.57 19.33; Si76 11.40 7.57 19.34"}, {"state": "P in the sixth atomic layer", "formula": "Si₂₂₃PH₃₂", "forms_relaxed_by_dft": 3, "bonded_neighbours_Å": {"P87": "Si102 2.31, Si75 2.33, Si71 2.33, Si103 2.33"}, "hirshfeld_charges_e": {"P87": 0.01}, "moments_muB": {"cell": 1.0, "Si3": 0.11}, "gap_eV": {"r²SCAN+rVV10": 0.17}, "band_edges_from_the_vacuum_eV": {"r²SCAN+rVV10": {"highest_filled": -4.84, "lowest_empty": -4.67}}, "dipole_e_Å": -0.67, "positions_Å": "Si71 7.51 3.80 19.32; Si75 7.55 7.56 19.31; P87 7.54 5.68 17.95; Si102 5.69 5.68 16.56; Si103 9.46 5.68 16.62"}, {"state": "P in the ninth atomic layer", "formula": "Si₂₂₃PH₃₂", "forms_relaxed_by_dft": 3, "bonded_neighbours_Å": {"P139": "Si122 2.32, Si151 2.33, Si155 2.33, Si123 2.34"}, "hirshfeld_charges_e": {"P139": 0.01}, "moments_muB": {"cell": 1.0}, "gap_eV": {"r²SCAN+rVV10": 0.13, "HSE06-D3(BJ)": 0.18}, "band_edges_from_the_vacuum_eV": {"r²SCAN+rVV10": {"highest_filled": -4.84, "lowest_empty": -4.71}, "HSE06-D3(BJ)": {"highest_filled": -4.7, "lowest_empty": -4.52}}, "dipole_e_Å": -0.95, "positions_Å": "Si122 5.68 7.57 15.18; Si123 9.45 7.57 15.23; P139 7.58 7.57 13.83; Si151 7.58 5.68 12.47; Si155 7.58 9.46 12.48"}]}, "notes_on_the_results": {"doubts": ["In the deep reference the dopant's carrier is spread out, while with the dopant in some shallower sites it's trapped on one other atom. Those values include that trapping, which a hybrid tends to favour."]}, "run_times": ["r²SCAN+rVV10 relaxation in VASP, with the learned potential PET-MAD choosing the steps, 23 runs (256 atoms): 5,834 to 19,414 s each on 32 vCPUs (AMD EPYC, Intel Xeon).", "r²SCAN+rVV10 single point in VASP, after a rough start in RPBE, 23 runs (256 atoms): 2,699 to 9,419 s each on 32 vCPUs (AMD EPYC, Intel Xeon).", "rev-vdW-DF2 single point in VASP, after a rough start in RPBE, 8 runs (256 atoms): 1,546 to 2,548 s each on 32 vCPUs (AMD EPYC, Intel Xeon).", "RPBE single point in VASP, after a rough start in RPBE, 8 runs (256 atoms): 883 to 2,038 s each on 32 vCPUs (AMD EPYC, Intel Xeon).", "HSE06-D3(BJ) single point in VASP, after a rough start in RPBE, 7 runs (256 atoms): 7,936 to 49,653 s each on 32 vCPUs (AMD EPYC, Intel Xeon).", "a single point in VASP, with no result as it passed its time limit, 2 runs: 54,004 s each on 32 vCPUs (AMD EPYC, Intel Xeon)."]}